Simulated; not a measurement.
{"formula": "In2TeO6", "space_group": "P321", "property": "elastic stiffness", "method": {"name": "r²SCAN, from the stresses under strains of about 1% with the atoms relaxed, at 0 K", "program": "dft", "known_error": "In our tests of r²SCAN on semiconductors and insulators without moments, the bulk modulus was typically 6% from the measured one (167 crystals), and the shear modulus 4%, mostly too high (57)."}, "notes": ["The constants are the independent ones, in Voigt's notation, with x along a and y in the plane of a and b.", "The first three moduli are a polycrystal's, as Hill's means of Reuss's and Voigt's bounds, and they give the sound speeds and the Debye temperature. The hydrostatic bulk modulus is a single crystal's, in the limit of zero pressure. The minimum conductivity is Cahill's estimate of what vibrations alone would carry in the same solid fully disordered, at high temperature, and isn't the crystal's.", "An elastically stable crystal can still have unstable vibrations.", "The values leave out spin–orbit coupling.", "The remaining notes are on the crystal's structure and ground state.", "The gap of an oxide of Zn, Cd, In or tetravalent Sn in r²SCAN is often half the real one."], "values": {"bulk_modulus_GPa": 165, "shear_modulus_GPa": 68.2, "young_modulus_GPa": 180, "poisson_ratio": 0.32, "elastically_stable": true, "elastic_constants_GPa": {"C11": 268, "C12": 120, "C13": 127, "C33": 211, "C44": 74.1, "C14": 0.9}, "density_g_per_cm3": 6.76, "hydrostatic_bulk_modulus_GPa": 165, "bulk_modulus_bounds_GPa": [165, 166], "shear_modulus_bounds_GPa": [67.3, 69.1], "universal_anisotropy_index": 0.15, "bulk_over_shear_modulus": 2.43, "young_moduli_along_x_y_z_GPa": [181, 181, 127], "linear_compressibilities_along_x_y_z_per_TPa": [1.69, 1.69, 2.69], "longitudinal_sound_speed_km_per_s": 6.16, "transverse_sound_speed_km_per_s": 3.18, "mean_sound_speed_km_per_s": 3.56, "debye_temperature_K": 458, "minimum_lattice_thermal_conductivity_W_per_m_K": 1.3}, "structure": {"cell": {"a": 8.923, "c": 4.845}, "sites": [["In", "3e", 0.3698, 0, 0], ["In", "3f", 0.7065, 0, 0.5], ["Te", "1a", 0, 0, 0], ["Te", "2d", "1/3", "2/3", 0.4913], ["O", "6g", 0.0864, 0.2059, 0.2194], ["O", "6g", 0.1285, 0.5887, 0.2677], ["O", "6g", 0.2206, 0.46, 0.7148]], "relaxed_in": "r²SCAN", "starting_structure": "a calculated one from the Materials Project"}, "ground_state": {"method": "r²SCAN", "program": "dft", "energy_above_hull_meV_per_atom": 0, "magnetic_order": "none"}, "notes_on_the_results": {"notes": ["The remaining notes are on the crystal's structure and ground state.", "An estimate puts this formula's other structure higher. It rests on a stored DFT result in the DFT code's r²SCAN+rVV10, shifted by a fit to the scale of the DFT code's r²SCAN. Only the shift depends on a structure that a learned potential relaxed."]}, "run_times": {"this_property": ["r²SCAN relaxation in a fixed cell for the elastic constants, 5 runs (27 atoms, 72 k-points): from 69 s (4 steps) to 2.4 min (5 steps) on 4 vCPUs, summing to 8.8 min."]}}